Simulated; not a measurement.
{"formula": "SrLaAuZn", "space_group": "P4mm", "property": "Mössbauer parameters", "of": {"nucleus": "197Au"}, "method": {"name": "r²SCAN", "program": "dft", "known_error": "Those of linear gold(I) were 11 to 38% too small, and those of square-planar gold(III) up to 1.9 mm/s off, most of all where the measured one is near zero."}, "notes": ["Spin–orbit coupling is left out, which can move the gradients at and beside Au. In our tests it moved some heavy elements' by next to nothing, and Bi's in Bi₂Se₃ by over half.", "The line was fitted to shifts from −1.47 to +2.45 mm/s, so one outside that range may be further off."], "structure": {"cell": {"a": 3.823, "c": 7.595}, "sites": [["Sr", "1a", 0, 0, 0], ["La", "1a", 0, 0, 0.4937], ["Au", "1b", 0.5, 0.5, 0.2742], ["Zn", "1b", 0.5, 0.5, 0.7231]], "relaxed_in": "r²SCAN", "starting_structure": "a calculated one from the Alexandria database"}, "values": {"sites": {"Au": {"isomer_shift_mm_per_s": null, "quadrupole_splitting_mm_per_s": -1.43, "Vzz_1e21_V_per_m2": -13.5, "asymmetry": 0, "Vzz_axis": "along c (towards a neighbouring Zn)"}}}, "ground_state": {"method": "r²SCAN", "program": "dft", "energy_above_hull_meV_per_atom": 57, "magnetic_order": "none"}, "notes_on_the_results": {"notes": ["The parameters are for atoms at rest. Velocities are for the γ ray of 77.3 keV. The splitting has the sign of eQVzz, for the ground level's tabulated quadrupole moment Q of +547 mb (Stone, IAEA, INDC(NDS)-0833, 2021).", "At Au the isomer shift comes out as +6.76 mm/s.", "By Löwdin's projections in the DFT code, Au's d orbitals hold 9.63 electrons, and dxy + dx²−y² − (dxz + dyz)/2 − dz² is −0.01, with z along the axis of Vzz. These counts move charge from anions to cations, so they compare only between sites with like neighbours, and to about 0.03 electron. A positive imbalance makes Vzz more positive, but uneven p orbitals, which aren't counted, often outweigh it.", "The isomer shift is against a source in Pt, from the density at the nucleus by a straight line that is fitted to the measured shifts of 12 sites. It misses those by nearly a fifth of their range, so the shift isn't given as a value."]}, "run_times": {"this_property": ["r²SCAN single point with electric field gradients (4 atoms, 8,820 k-points): 2.6 min on 4 vCPUs (Intel Xeon).", "r²SCAN single point with electric field gradients on a coarser k-mesh as a check (4 atoms, 3,584 k-points): 34 s on 4 vCPUs (Intel Xeon).", "r²SCAN single point (4 atoms, 1,960 k-points): 37 s on 4 vCPUs (AMD EPYC).", "Together these used 15 vCPU-minutes."]}}